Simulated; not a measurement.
{"formula": "Nb6InGa", "space_group": "R-3", "property": "Bader charges", "method": {"name": "r²SCAN, with Bader's analysis of the density", "program": "our DFT code", "known_error": "In our tests on over 100 crystals, our DFT code's and VASP's mean charges of an element differed by 0.01 e in the median, and by about 0.3 e at most, in perchlorates, where our DFT code's match a calculation with all the electrons."}, "notes": ["A Bader charge is not an oxidation state: in a salt it's usually smaller, and in an alloy it also counts how the atoms share the space.", "Our own script averages the atoms' charges, and gives any maximum of the density on a bond between two like atoms of a non-metal or metalloid to those atoms.", "Electrons between the atoms, as in an electride, count as an atom's unless the density has a maximum there."], "values": {"mean_charges_e": {"Nb": 0.27, "In": -0.83, "Ga": -0.82}, "mean_basin_volumes_Å3": {"Nb": 17.6, "In": 20.4, "Ga": 17.9}}, "structure": {"cell": {"a": 7.388, "c": 9.114}, "sites": [["Nb", "18f", 0.0001, 0.2457, 0.7429], ["In", "3a", 0, 0, 0], ["Ga", "3b", 0, 0, 0.5]], "relaxed_in": "r²SCAN", "starting_structure": "a calculated one from the Alexandria database"}, "ground_state": {"method": "r²SCAN", "program": "our DFT code", "energy_above_hull_meV_per_atom": 48, "magnetic_order": "none"}, "run_times": {"this_property": ["Our DFT code, r²SCAN single point with Bader charges (8 atoms, 686 k-points): 38 s on 4 vCPUs (AMD EPYC)."]}}